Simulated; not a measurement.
{"formula": "Mg4Ta2O9", "space_group": "P-3c1", "property": "relaxed structure and ground state", "method": {"name": "r²SCAN+rVV10", "program": "dft", "spin_orbit_shift_from": {"band gap": "r²SCAN+rVV10+SOC", "formation energy": "r²SCAN+rVV10+SOC"}, "in_general": "The crystal is relaxed with density functional theory in a plane-wave PAW code, using r²SCAN+rVV10, with spin. That is r²SCAN, a meta-GGA functional, with the nonlocal rVV10 term for dispersion forces. DFT starts from a learned potential's guess (PET-MAD or PET-OMat) where that lies near the starting structure, and from the starting structure too where the guess goes far. A few collinear magnetic orders are tried wherever a moment survives, and the relaxation keeps the starting symmetry unless such an order lowers it. All this is at 0 K, for perfectly ordered crystals, without zero-point energy, spin–orbit coupling or a Hubbard U."}, "values": {"volume_Å3_per_atom": 10.68, "density_g_per_cm3": 6.25, "formation_energy_eV_per_atom": -3.143, "cohesive_energy_eV_per_atom": 6.45, "band_gap_eV": 4.83, "least_direct_gap_eV": 4.83, "formation_energy_with_spin_orbit_eV_per_atom": -3.142, "band_gap_with_spin_orbit_eV": 4.77, "magnetic_order": "none"}, "structure": {"cell": {"a": 5.143, "c": 13.985}, "sites": [["Mg", "4d", "1/3", "2/3", 0.0163], ["Mg", "4d", "1/3", "2/3", 0.3094], ["Ta", "4c", 0, 0, 0.1425], ["O", "6f", 0.2889, 0, 0.25], ["O", "12g", 0.0286, 0.3474, 0.9154]], "relaxed_in": "r²SCAN+rVV10", "starting_structure": "a measured one from the Crystallography Open Database", "before_relaxation": {"space_group": "P-3c1", "cell": {"a": 5.165, "c": 14.046}, "sites": [["Mg", "4d", "1/3", "2/3", 0.0164], ["Mg", "4d", "1/3", "2/3", 0.3085], ["Ta", "4c", 0, 0, 0.1426], ["O", "6f", 0.29, 0, 0.25], ["O", "12g", 0.033, 0.351, 0.914]]}}, "measured": ["Measured at an unlisted temperature: a = 5.165 Å and c = 14.046 Å (Halle and Müller-Buschbaum, Zeitschrift für anorganische und allgemeine Chemie, 1988; COD 2002422). The relaxed volume is 1.3% smaller. In the measured cell, the relaxed fractional coordinates put every atom within 0.03 Å of its measured place."], "notes_on_the_results": {"notes": ["Relaxed Mg₄Ta₂O₉: space group P-3c1, 30 atoms in the primitive cell, 10.68 Å³ per atom, 6.25 g/cm³", "Neighbours: Mg1 has 6 O (3 at 2.06 and 3 at 2.14 Å) [MgO₆ octahedron, angles 81 to 100°]. Mg2 has 6 O (3 at 2.02 and 3 at 2.19 Å) [MgO₆ octahedron, angles 79 to 104°]. Ta has 6 O (3 at 1.90 and 3 at 2.11 Å) [TaO₆ octahedron, uneven bonds, angles 75 to 103°]. O1 has 2 Mg at 2.02 Å and 2 Ta at 2.11 Å. O2 has 1 Ta at 1.90 Å and 3 Mg (1 at 2.06, 1 at 2.14 and 1 at 2.19 Å). The shortest Mg–Mg distance is 2.89 Å, Ta–Ta 3.01 Å and Mg–Ta 3.04 Å.", "Formation energy: −3.143 eV per atom, from hcp Mg (space group P6_3/mmc), bcc Ta (space group Im-3m) and O₂ molecules.", "Magnetism: no moments survive from a start with parallel spins.", "Band gap (r²SCAN+rVV10): 4.83 eV, direct, at Γ.", "Band gap in r²SCAN+rVV10, with spin–orbit coupling: 4.77 eV, against 4.83 eV without it. With it the gap is direct, or nearly so.", "In r²SCAN+rVV10 the coupling raises the formation energy by 0.001 eV per atom, to −3.142."]}, "run_times": {"this_calculation": ["r²SCAN+rVV10 single point, 2 runs (30 atoms): 12 s (36 k-points, spin-polarised) and 16 s (144 k-points) on 16 vCPUs.", "r²SCAN+rVV10 single point (30 atoms, 36 k-points): 11 s on 4 vCPUs (AMD EPYC).", "r²SCAN+rVV10 relaxation (30 atoms, 36 k-points, 7 steps): 20 s on 16 vCPUs (AMD EPYC).", "r²SCAN+rVV10 single point with band energies, 2 runs (30 atoms, 36 k-points): 5 s (bands at 16 k-points) and 14 s (bands at 48 k-points) on 16 vCPUs.", "r²SCAN+rVV10+SOC single point with band energies (30 atoms, 36 k-points, bands at 9 k-points): 48 s on 16 vCPUs (Intel Xeon).", "Together these used 31 vCPU-minutes."]}}